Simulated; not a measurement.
{"formula": "Ca3Cu2Br8", "space_group": "C2/m", "property": "one free layer's structure and bands, and the energy to peel it off the crystal", "method": {"name": "r²SCAN+rVV10, with HSE06 for the gap that is marked so", "program": "dft", "known_error": "In our tests its exfoliation energies lay within the wide scatter of measurements for three crystals and 35% under the one measurement for a fourth, the gaps of 11 monolayers were on average a fifth narrower than tunnelling spectra give on a substrate (which itself narrows them), and the ionisation energies of three dichalcogenides were within 0.15 eV of the usual values on a substrate, so that with the narrow gaps their affinities came out 0.4 to 0.6 eV too large, while wide-gap BN's ionisation energy was 1.5 eV too small. Those tests were all without HSE06."}, "notes": ["The layer's values leave out spin–orbit coupling.", "The layer was relaxed with about 14 Å of vacuum between its images, keeping its symmetry, and wasn't tested for distortions or unstable vibrations. Its cell is converged to about 0.3% by its stress, with any steps made between relaxations in fixed cells.", "The space group and the ground state are the bulk crystal's, as are the sizes of the errors in the later notes, though their warnings about the method hold for the layer too.", "The remaining notes are on the crystal's structure and ground state.", "r²SCAN binds monovalent Cu in halides too weakly against divalent Cu and the metal, by 0.3 to 0.5 eV for each Cu atom in our tests against measurement. So it makes the real CuCl, CuBr and CuI unstable, and halides with less Cu too stable.", "r²SCAN+rVV10 puts Cu's and Ag's filled d levels too high, so such a compound's gap is typically 1 to 2 eV too narrow, and can close."], "caution": "Some of these results are doubtful; see the notes after them.", "values": {"exfoliation_energy_meV_per_Å2": 12.1, "exfoliation_energy_meV_per_atom": 55, "layer_band_gap_eV": 2.91, "layer_gap_is_direct": true, "layer_valence_top_at": "Γ", "layer_conduction_bottom_at": "Γ", "layer_band_gap_hse06_eV": 4.33, "layer_ionisation_energy_eV": 6.0, "layer_electron_affinity_eV": 3.09, "layer_magnetic_order": "none", "layer_thickness_between_outermost_nuclei_Å": 3.35, "layer_strain_when_freed_percent": -0.5, "layer_spacing_in_the_crystal_Å": 6.36, "shortest_contact_between_layers_Å": 3.48}, "structure": {"free_layer": {"layer_group_in_its_standard_setting": "p2/m11", "cell": {"a": 7.113, "b": 8.238, "gamma": 90.0}, "columns": ["element", "x", "y", "height_Å"], "atoms": [["Ca", 0.0, 0.5, 0.0], ["Ca", 0.5, 0.2443, 0.0], ["Ca", 0.5, 0.7557, 0.0], ["Cu", 0.0007, 0.0, -1.28], ["Cu", 0.9993, 0.0, 1.28], ["Br", 0.6686, 0.0, -1.675], ["Br", 0.166, 0.2486, -1.653], ["Br", 0.166, 0.7514, -1.653], ["Br", 0.6642, 0.5, -1.584], ["Br", 0.3358, 0.5, 1.584], ["Br", 0.834, 0.2486, 1.653], ["Br", 0.834, 0.7514, 1.653], ["Br", 0.3314, 0.0, 1.675]], "relaxed_in": "r²SCAN+rVV10"}, "bulk_crystal": {"cell": {"a": 13.583, "b": 8.284, "c": 7.151, "beta": 110.53}, "sites": [["Ca", "2a", 0, 0, 0], ["Ca", "4h", 0, 0.256, 0.5], ["Cu", "4i", 0.3976, 0, 0.9302], ["Br", "4i", 0.1244, 0, 0.7466], ["Br", "4i", 0.3709, 0, 0.2442], ["Br", "8j", 0.1275, 0.2513, 0.2509]], "relaxed_in": "r²SCAN+rVV10", "starting_structure": "a calculated one from the Alexandria database"}}, "ground_state": {"method": "r²SCAN+rVV10", "program": "dft", "energy_above_hull_meV_per_atom": 31, "magnetic_order": "none"}, "notes_on_the_results": {"notes": ["Where the edges lie is less sure than the gap, since other valleys may come close.", "In HSE06, by the DFT code, at the same positions and without spin–orbit coupling, the layer's gap is 4.33 eV, direct or nearly so. The crystal's gap in HSE06 is 4.09 eV.", "The shortest contact between the crystal's layers is Cu–Br, which may be partly a chemical bond, unlike those in the van der Waals crystals of our tests."]}, "run_times": {"this_property": ["r²SCAN+rVV10 single point, 8 runs (13 atoms): from 27 s (60 k-points) to 47 s (12 k-points, cell with vacuum) on 4 vCPUs (Intel Xeon), summing to 4.5 min.", "r²SCAN+rVV10 single point, 3 runs (13 atoms, 60 k-points): 10 to 17 s each on 16 vCPUs (Intel Xeon), summing to 39 s.", "r²SCAN+rVV10 relaxation in a fixed cell, 4 runs (13 atoms, 12 k-points, cell with vacuum, 4 steps): 8 to 18 s each on 16 vCPUs, summing to 47 s.", "r²SCAN+rVV10 single point with band energies, 2 runs (13 atoms, 12 k-points, cell with vacuum): 13 s (bands at 15 k-points) and 29 s (bands at 45 k-points) on 16 vCPUs (Intel Xeon).", "HSE06 single point with band energies (13 atoms, 9 k-points, bands at 4 k-points, cell with vacuum): 28 s on 32 vCPUs (Intel Xeon).", "HSE06 single point with band energies (13 atoms, 30 k-points, bands at 2 k-points): 18 s on 16 vCPUs (AMD EPYC).", "Together these used 72 vCPU-minutes."]}}